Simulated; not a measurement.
{"formula": "VWCr2", "space_group": "F-43m", "property": "orbital make-up of the electronic states", "method": {"name": "r²SCAN, with Löwdin's projections of the states", "program": "our DFT code", "known_error": "In our tests on 61 crystals, our DFT code and VASP agreed within 0.05 eV on a centre and 1 point on a share nine times in ten, but another choice of orbitals often changes a share by 10 to 60% of itself, and typically moves a centre by 0.1 eV, or by 0.3 for an early metal's d and 0.7 for a metal's p."}, "notes": ["Our DFT code projects the states on free atoms' orbitals, made orthogonal by Löwdin's method, and our own script averages over energy, so counts and shares are approximate.", "A shell's centre is the mean energy of the middle 80% of its filled states, over all its element's atoms, and its marks are the means around their 10% and 90% points. Its count includes its share of the bonds, so a formally empty shell has one too.", "Energies are from the Fermi level, and states are counted down to −17 eV. A shell may have gaps between its marks, so its centre is a mean and needn't be a level. Weight in a distant band can pull a mark far out, and the centre too.", "Densities of states are of both spins, and are converged to about 5%, except beside narrow peaks and in dips. Those at the Fermi level are averaged over about 0.1 eV, so beside a steep edge they take in its tail.", "The rest of the states lies in shells that aren't named, such as most elements' outer s, or in no orbital, as between the atoms. Most metals' empty p shells aren't projected on, so their neighbours' counts and shares take in part of that weight.", "These states are calculated without spin–orbit coupling, which would split W 5d.", "The remaining notes are on the crystal's structure and ground state.", "r²SCAN puts the magnetic metals Cr, Fe and Co too low in energy beside many of their compounds, so one that has been made can seem unstable, most of all where that element is among its competing phases.", "r²SCAN can give a metal moments that are too large, or that the real one lacks, and can choose the wrong order."], "values": {"filled_shells": {"V 3d": {"electrons_per_atom": 3.9, "centre_eV": -1.62, "lower_mark_eV": -3.7, "upper_mark_eV": -0.4}, "W 5d": {"electrons_per_atom": 5.1, "centre_eV": -2.32, "lower_mark_eV": -4.0, "upper_mark_eV": -0.7}, "Cr 3d": {"electrons_per_atom": 5.1, "centre_eV": -1.94, "lower_mark_eV": -3.7, "upper_mark_eV": -0.6}}, "states_at_the_fermi_level_per_eV_per_atom": 0.78, "mean_states_per_eV_per_atom_in_ranges_from_the_fermi_level": {"−1.5 to 0 eV": 1.39, "−0.3 to 0 eV": 0.8, "0 to 0.3 eV": 0.68, "0 to 1.5 eV": 0.59}, "shares_at_the_fermi_level_percent": {"Cr 3d": 44, "V 3d": 25, "W 5d": 17, "the rest": 14}, "states_at_the_fermi_level_per_eV_per_atom_of_its_element": {"V 3d": 0.76, "W 5d": 0.54, "Cr 3d": 0.69}}, "structure": {"cell": {"a": 5.984}, "sites": [["V", "4a", 0, 0, 0], ["W", "4c", 0.25, 0.25, 0.25], ["Cr", "4b", 0.5, 0.5, 0.5], ["Cr", "4d", 0.75, 0.75, 0.75]], "relaxed_in": "r²SCAN", "starting_structure": "a calculated one from the Open Quantum Materials Database"}, "ground_state": {"method": "r²SCAN", "program": "our DFT code", "energy_above_hull_meV_per_atom": 141, "magnetic_order": "ferrimagnetic"}, "notes_on_the_results": {"notes": ["Within 1.5 eV of the Fermi level the density of states, per eV and atom and averaged over about 0.1 eV, is highest (1.84) at the upper end of that range. Within 1.5 eV of the Fermi level it is lowest (0.16) at +0.40 eV."]}, "run_times": {"this_property": ["Our DFT code, r²SCAN single point with density of states (4 atoms, 10×10×10 k-mesh, 19×19×19 k-mesh for the density of states, spin-polarised): 24 s on 4 vCPUs (AMD EPYC)."]}}